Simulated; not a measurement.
{"formula": "Y4GaTe3", "space_group": "P2/c", "property": "electric field gradients and quadrupole couplings", "method": {"name": "r²SCAN+rVV10", "program": "dft", "known_error": "In our tests on 74 crystals, 83 quadrupole couplings of various elements lay typically 10% from the measured ones, and within 25% four times in five, though small ones can be far off."}, "notes": ["The gradients are for atoms at rest. Vzz is the tensor's principal value of largest size. A coupling is the size of eQVzz/h, for the isotope's tabulated quadrupole moment Q (Stone, IAEA, INDC(NDS)-0833, 2021). A site's number counts its element's sites in the structure's order.", "Spin–orbit coupling is left out, which can move the gradients at and beside Te. In our tests it moved some heavy elements' by next to nothing, and Bi's in Bi₂Se₃ by over half."], "caution": "Some of these results are doubtful; see the notes after them.", "structure": {"cell": {"a": 7.511, "b": 8.646, "c": 7.437, "beta": 109.29}, "sites": [["Y", "4g", 0.2266, 0.114, 0.0016], ["Y", "4g", 0.2334, 0.3538, 0.4813], ["Ga", "2e", 0, 0.1228, 0.25], ["Te", "2e", 0, 0.6217, 0.25], ["Te", "2f", 0.5, 0.3807, 0.25], ["Te", "2f", 0.5, 0.8748, 0.25]], "relaxed_in": "r²SCAN+rVV10", "starting_structure": "a calculated one from the Alexandria database"}, "values": {"sites": {"Y1": {"Vzz_1e21_V_per_m2": 3.09, "asymmetry": 0.63}, "Y2": {"Vzz_1e21_V_per_m2": -2.98, "asymmetry": 0.04}, "Ga": {"Vzz_1e21_V_per_m2": 0.66, "asymmetry": 0.48, "Vzz_axis": "towards a neighbouring Y", "isotope": "69Ga", "quadrupole_coupling_size_MHz": 2.74, "highest_NQR_line_MHz": 1.42}, "Te1": {"Vzz_1e21_V_per_m2": 0.93, "asymmetry": 0.09}, "Te2": {"Vzz_1e21_V_per_m2": -6.52, "asymmetry": 0.05}, "Te3": {"Vzz_1e21_V_per_m2": 5.51, "asymmetry": 0.0}}}, "ground_state": {"method": "r²SCAN+rVV10", "program": "dft", "energy_above_hull_meV_per_atom": 0, "magnetic_order": "none"}, "notes_on_the_results": {"notes": ["At Ga, a coarser mesh of k-points changes the gradient by 8%.", "By Löwdin's projections, Ga's p orbital along the axis of Vzz holds 0.94 electrons, and the two across it 0.96 each on average. These counts move charge from anions to cations, so they compare only between sites with like neighbours, and to about 0.03 electron. In our tests an imbalance of under 0.2 electron followed the gradient poorly.", "At Y1, Y2, Te1, Te2 and Te3, a coarser mesh of k-points may change the gradient by up to a quarter, or by 0.04 × 10²¹ V/m² where it is small."]}, "run_times": {"this_property": ["r²SCAN+rVV10 single point with electric field gradients, 2 runs (16 atoms): 24 s (192 k-points) and 38 s (432 k-points) on 16 vCPUs (AMD EPYC).", "r²SCAN+rVV10 single point (16 atoms, 192 k-points): 35 s on 16 vCPUs (AMD EPYC).", "Together these used 26 vCPU-minutes."]}}